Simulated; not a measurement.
{"formula": "Ba3CaRu2O9", "space_group": "P6_3/mmc", "property": "surface energy and band edges", "of": {"face": "(0 0 0 1)", "terminations": ["3 O, with Ba at 0.08 Å beneath it as cut", "Ca, with 3 O at 1.31 Å beneath it as cut"]}, "method": {"name": "r²SCAN on a slab", "program": "dft"}, "notes": ["The cut breaks 19.9 Ba–O (3.13 Å) and 9.9 Ca–O (2.24 Å) bonds per nm², for the two new faces together.", "The slab's two sides differ, so its energy and stress are their means, and any pair of numbers is in the order of the terminations.", "The slab is bare and stoichiometric. A learned potential (PET-OMat) chose its cut.", "The remaining notes are on the crystal's structure and ground state.", "r²SCAN can choose the wrong magnetic order, or give one to a crystal that really has none."], "caution": "Some of these results are doubtful; see the notes after them.", "structure": {"cell": {"a": 5.906, "c": 14.592}, "sites": [["Ba", "2b", 0, 0, 0.25], ["Ba", "4f", "1/3", "2/3", 0.0954], ["Ca", "2a", 0, 0, 0], ["Ru", "4f", "1/3", "2/3", 0.6585], ["O", "6h", 0.5155, 0.031, 0.25], ["O", "12k", 0.1779, 0.3558, 0.5896]], "relaxed_in": "r²SCAN", "starting_structure": "a measured one from the Crystallography Open Database", "slab": {"atoms": 60, "thickness_A": 29.2, "surface_cell": {"a": 5.91, "b": 5.91, "gamma": 120.0}}}, "values": {"mean_surface_energy_J_per_m2": null, "ionisation_energy_eV": null, "electron_affinity_eV": null}, "ground_state": {"method": "r²SCAN", "program": "dft", "energy_above_hull_meV_per_atom": 0, "magnetic_order": "antiferromagnetic"}, "notes_on_the_results": {"notes": ["As cut, the slab has an electric field inside, from a polar cut or from charge that passes between its sides, and it wasn't relaxed. Another termination of this face needn't have one. Such a field tilts a slab's levels, and makes its energy depend on its thickness. So its figures are unreliable, and none is given as a value.", "The remaining notes are on the crystal's structure and ground state.", "Without a U, the gap in r²SCAN of a compound with moments on an open d shell can be several times too narrow.", "The ground state leaves out spin–orbit coupling, which is strong on Ru, and can change or remove the moments, and with them the order and any gap."], "on_the_method": {"known_error": "None applies, since it gives no value."}}, "run_times": {"this_property": ["The learned potential PET-OMat, first guess at the structure, which DFT may not use (30 atoms): 12 s on 4 vCPUs (AMD EPYC).", "The learned potential PET-OMat, screening and relaxations of candidate slabs, 5 runs: from 63 s (at most 96 atoms, 1 face) to 17 min (at most 200 atoms, 9 faces) on 16 vCPUs, summing to 26 min.", "r²SCAN relaxation in a fixed cell, 8 runs (spin-polarised, cell with vacuum): from 90 s (60 atoms, 6 k-points, 6 steps) to 11 min (120 atoms, 3 k-points, 10 steps) on 16 vCPUs (Intel Xeon), summing to 42 min.", "r²SCAN relaxation in a fixed cell, 2 runs (14 k-points, spin-polarised, cell with vacuum): 14 min (120 atoms, 7 steps) and 22 min (180 atoms, 6 steps) on 32 vCPUs (Intel Xeon).", "r²SCAN single point, 4 runs (spin-polarised, cell with vacuum): from 17 min (120 atoms, 30 k-points) to 44 min (180 atoms, 30 k-points) on 32 vCPUs (Intel Xeon), summing to 2.1 h.", "r²SCAN single point, 20 runs (spin-polarised): from 42 s (60 atoms, 3 k-points, cell with vacuum) to 20 min (150 atoms, 8 k-points, cell with vacuum) on 16 vCPUs (Intel Xeon), summing to 1.7 h.", "r²SCAN single point, 3 runs (30 atoms, spin-polarised): from 75 s (32 k-points) to 3.9 min (40 k-points) on 4 vCPUs (Intel Xeon), summing to 8.1 min.", "HSE06 single point, 4 runs (spin-polarised): from 1.9 min (30 atoms, 32 k-points) to 14 min (60 atoms, 6 k-points, cell with vacuum) on 16 vCPUs (Intel Xeon), summing to 29 min.", "HSE06 single point (120 atoms, 4 k-points, spin-polarised, cell with vacuum): 8.3 min on 32 vCPUs (AMD EPYC).", "r²SCAN single point with band energies (30 atoms, 32 k-points, bands at 1 k-point, spin-polarised): 73 s on 4 vCPUs (Intel Xeon).", "r²SCAN single point with band energies, 3 runs (bands at 18 k-points, spin-polarised, cell with vacuum): from 6.4 min (90 atoms, 8 k-points) to 13 min (120 atoms, 15 k-points) on 16 vCPUs (Intel Xeon), summing to 28 min.", "Together these used 152 vCPU-hours.", "These runs were for 8 cuts of its faces together."]}}